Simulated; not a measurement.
{"reaction": "Zr(NHiPr)(NMe2)3 → Zr(NMe2)3 + NHiPr", "what": "Loss of NHiPr from tris(dimethylamido)(isopropylamido)zirconium as a radical, in the gas", "ligands": {"NHiPr": "isopropylamido", "NMe2": "dimethylamido"}, "about": "Each species is calculated as one uncharged molecule in vacuum, in its lowest form found, whatever its form in a real solid, liquid or vapour. Molecules are chosen to fill series, and some have never been made.", "series": ["Loss of NHiPr from M(NHiPr)(NMe2)3 as a radical, in the gas", "Loss of X from Zr(NMe2)3X as a radical, in the gas"], "method": {"program": "The DFT code, in Gaussian basis sets, with all electrons and scalar relativity (X2C).", "structures": "Shapes, conformers and spins were searched with the learned potential OrbMol-v2. The lowest few of each spin were then relaxed in PBE0-D3(BJ), which also gave the harmonic vibrations. That used x2c-TZVPPall on C and H, and the energies' basis on other atoms.", "energies": "Single points on those structures, each with a search for lower electronic states, in x2c-TZVPPall (quadruple zeta from K on) with added diffuse functions, and with no counterpoise correction. Open shells are unrestricted, and so is a singlet where that lowers it. Each species has the spin that is lowest in ωB97M-V, which is the main method. ωB97M(2) is a double hybrid. Its second-order term can fail badly for a partly filled d shell, above all in the first row.", "CCSD(T)": "On restricted Hartree–Fock orbitals, in x2c-TZVPPall, plus MP2's change on going to x2c-QZVPPall with added diffuse functions. Hf to Hg instead have cc-pwCVTZ-PP and cc-pwCVQZ-PP, with core potentials. The valence is correlated, with any shells just under it, and the rest is frozen. It isn't extrapolated to a complete basis.", "thermal_terms": "An ideal gas at 1 bar, of rigid rotors with PBE0-D3(BJ)'s unscaled harmonic vibrations. The entropy of modes under about 100 cm⁻¹ is damped by Grimme's formula. Only one conformer counts, so entropies and free energies of floppy molecules are rough. All the methods share these terms, and the spin–orbit shift.", "charges_and_bond_orders": "Intrinsic charges and spin populations come from the DFT code's own form of intrinsic atomic orbitals, and bond orders are Wiberg–Mayer indices in similar orbitals.", "spin_orbit_coupling": "Its shift is that of self-consistent two-component PBE0, in a triple-zeta basis with spin–orbit core potentials on heavy atoms. A light degenerate radical has its first-order lowering instead, and a free F, Cl or Br atom has its hydride's shift plus that lowering (an atom's from the DFT code's built-in PBE atom)."}, "check_against_measurements": "This reaction counts as unchecked, as the check had too few cases like it. On 30 measured transition metals' bond enthalpies (nearly all to F, Cl or methyl, and none of them to Zr or Hf), ωB97M-V is off by a mean of 18 kJ/mol (4.8%), and passes the marks that were set beforehand.", "check_of_the_search": "Of 139 random reactions that were searched again, with 2.5 times the effort and other random starts, 0 of 263 species and 2 of 32 saddles came out over 4 kJ/mol lower. The largest fall in a barrier was 41 kJ/mol (13%). The reaction enthalpies moved by a mean of 0.1 kJ/mol (0.04%). That leaves out 1 whose repeat hadn't ended.", "products_less_reactants": {"enthalpy_at_298_K_kJ_per_mol": {"ωB97M-V": 399.3, "PBE0-D3(BJ)": 380.2, "r²SCAN-D4": 370.1, "ωB97M(2)": 399.5, "CCSD(T)": 398.0}, "agreement": "The 5 values agree on its sign. They span 29 kJ/mol, or 7% of ωB97M-V's.", "its_parts_kJ_per_mol": {"ωB97M-V electronic energy": 408.0, "spin–orbit shift": 0.0, "PBE0-D3(BJ) zero-point energy": -9.1, "heating to 298 K": 0.4}, "PBE0-D3(BJ)_entropy_at_298_K_J_per_mol_K": 190, "ωB97M-V_Gibbs_energy_at_1_bar_kJ_per_mol": {"298 K": 343, "500 K": 301, "700 K": 260}, "D3(BJ)_dispersion's_part_of_PBE0's_value_kJ_per_mol": 24.1}, "the_broken_bond_in_PBE0-D3(BJ)": {"ligand": "NHiPr", "distances_Å": {"Zr–N": 2.057}, "bond_order": 0.99, "relaxed_force_constant_N_per_m": 267, "ligand's_intrinsic_charge_e": -0.35, "ligand's_Bader_charge_e": -0.6, "electronic_energy_to_part_the_unrelaxed_fragments_kJ_per_mol": 419, "their_relaxation_afterwards_kJ_per_mol": {"the rest": -28, "the ligand": -2}}, "ceilings_on_the_rate": {"method": "A rough ceiling, as no path was searched: the equilibrium constant, times the rate at which the two products would rejoin if every collision of hard spheres 5 Å across did so, and at most kT/h. A barrier to rejoining, a change of spin or the need to line up makes the real rate lower, perhaps by powers of ten. It's the forward rate alone, in the high-pressure limit, so a small molecule at a reactor's pressure can be far slower, and a surface far faster. The rates aren't checked against measurements, and an error of 10 kJ/mol changes one 8-fold at 300 °C. The methods share their entropies, whose error can be tenfold too, and isn't in the spread.", "200 °C": {"log10_of_the_rate_per_s": {"ωB97M-V": -24.1, "PBE0-D3(BJ)": -22.0, "r²SCAN-D4": -20.9, "ωB97M(2)": -24.2, "CCSD(T)": -24.0}, "spread_across_methods_in_powers_of_ten": 3.2, "in_ωB97M-V": {"set_by": "the products' parting", "ΔH_kJ_per_mol": 397, "log10_of_the_prefactor_of_exp(−ΔH/RT)_per_s": 19.8}}, "300 °C": {"log10_of_the_rate_per_s": {"ωB97M-V": -16.4, "PBE0-D3(BJ)": -14.7, "r²SCAN-D4": -13.7, "ωB97M(2)": -16.4, "CCSD(T)": -16.3}, "spread_across_methods_in_powers_of_ten": 2.7, "in_ωB97M-V": {"set_by": "the products' parting", "ΔH_kJ_per_mol": 396, "log10_of_the_prefactor_of_exp(−ΔH/RT)_per_s": 19.7}}, "400 °C": {"log10_of_the_rate_per_s": {"ωB97M-V": -11.0, "PBE0-D3(BJ)": -9.5, "r²SCAN-D4": -8.7, "ωB97M(2)": -11.0, "CCSD(T)": -10.9}, "spread_across_methods_in_powers_of_ten": 2.3, "in_ωB97M-V": {"set_by": "the products' parting", "ΔH_kJ_per_mol": 395, "log10_of_the_prefactor_of_exp(−ΔH/RT)_per_s": 19.7}}}, "species": [{"species": "Zr(NHiPr)(NMe2)3", "name": "tris(dimethylamido)(isopropylamido)zirconium", "formula": "C9H26N4Zr", "spin": "singlet", "starts_relaxed": {"by the learned potential": 48, "by DFT, until clearly higher": 2}, "in_PBE0-D3(BJ)": {"bonds_to_the_centre": [{"ligand": "NHiPr", "count": 1, "distances_Å": {"Zr–N": 2.057}, "bond_order": 0.99, "relaxed_force_constant_N_per_m": 267, "ligand's_intrinsic_charge_e": -0.35}, {"ligand": "NMe2", "count": 2, "distances_Å": {"Zr–N": 2.041}, "bond_order": 0.97, "relaxed_force_constant_N_per_m": 280, "ligand's_intrinsic_charge_e": -0.33}, {"ligand": "NMe2", "count": 1, "distances_Å": {"Zr–N": 2.064}, "bond_order": 0.9, "relaxed_force_constant_N_per_m": 264, "ligand's_intrinsic_charge_e": -0.37}], "angles_degrees": {"N–Zr–N": [107, 108, 109, 111, 112]}, "centre's_charge_e": {"intrinsic": 1.39, "Bader": 2.4}, "dipole_moment_D": 0.37, "highest_filled_level_eV": -5.68, "orbital_gap_eV": 5.36, "zero_point_energy_kJ_per_mol": 927.1, "entropy_at_298_K_J_per_mol_K": 648, "strongest_harmonic_infrared_bands_[cm⁻¹,km/mol]": [[982, 361], [1287, 212], [2958, 447], [2965, 364], [2996, 196]], "atoms_Å": "Zr 0.000 0.000 0.000; C -2.469 0.916 2.211; C -2.260 -0.587 2.256; C -1.779 -1.023 3.634; N -1.338 -0.989 1.211; H -2.834 1.231 1.230; H -3.195 1.235 2.960; H -1.526 1.434 2.409; H -3.236 -1.063 2.076; H -1.625 -2.104 3.669; H -0.827 -0.539 3.866; H -2.501 -0.759 4.412; H -1.276 -2.001 1.173; C -0.167 1.428 -2.564; N -0.983 0.646 -1.668; C -2.343 0.521 -2.116; H -0.094 0.973 -3.563; H -0.556 2.449 -2.694; H 0.857 1.526 -2.179; H -2.405 0.030 -3.098; H -2.922 -0.074 -1.407; H -2.832 1.502 -2.217; C 0.253 2.973 0.807; N 0.813 1.653 0.931; C 1.996 1.650 1.751; H 0.972 3.684 0.371; H -0.054 3.384 1.781; H -0.631 2.964 0.164; H 2.422 0.646 1.827; H 1.788 1.998 2.774; H 2.781 2.305 1.342; C 1.928 -1.781 -1.783; N 1.451 -1.357 -0.494; C 2.154 -1.993 0.592; H 1.813 -2.866 -1.924; H 2.995 -1.550 -1.922; H 1.372 -1.285 -2.581; H 1.744 -1.683 1.560; H 2.069 -3.089 0.548; H 3.226 -1.747 0.596"}}, {"species": "Zr(NMe2)3", "name": "tris(dimethylamido)zirconium", "formula": "C6H18N3Zr", "spin": "doublet", "⟨S²⟩_in_ωB97M-V": 0.752, "starts_relaxed": {"by the learned potential": 32, "by DFT, until clearly higher": 1}, "in_PBE0-D3(BJ)": {"bonds_to_the_centre": [{"ligand": "NMe2", "count": 3, "distances_Å": {"Zr–N": 2.038}, "bond_order": 1.01, "relaxed_force_constant_N_per_m": 280, "ligand's_intrinsic_charge_e": -0.32}], "angles_degrees": {"N–Zr–N": [120]}, "centre's_charge_e": {"intrinsic": 0.97, "Bader": 1.82}, "centre's_intrinsic_spin_population": 1.06, "dipole_moment_D": 0.15, "highest_filled_level_eV": -3.89, "orbital_gap_eV": 3.01, "zero_point_energy_kJ_per_mol": 639.4, "entropy_at_298_K_J_per_mol_K": 526, "strongest_harmonic_infrared_bands_[cm⁻¹,km/mol]": [[549, 135], [982, 383], [1288, 153], [2968, 727], [3006, 228]], "atoms_Å": "Zr 0.000 0.000 0.000; C 1.768 2.464 -0.883; N 0.737 1.900 -0.054; C 0.171 2.877 0.843; H 2.158 1.722 -1.584; H 1.389 3.305 -1.481; H 2.613 2.841 -0.289; H 0.935 3.313 1.503; H -0.584 2.424 1.495; H -0.311 3.705 0.303; C -2.217 -1.719 1.071; N -1.838 -0.353 0.808; C -2.877 0.574 1.168; H -1.401 -2.409 0.830; H -3.095 -2.025 0.484; H -2.457 -1.877 2.132; H -3.108 0.536 2.243; H -2.591 1.600 0.924; H -3.810 0.362 0.627; C 2.380 -1.300 -1.291; N 0.989 -1.499 -0.965; C 0.509 -2.780 -1.409; H 2.557 -1.315 -2.376; H 3.017 -2.074 -0.840; H 2.740 -0.338 -0.911; H -0.555 -2.899 -1.192; H 0.632 -2.901 -2.495; H 1.046 -3.610 -0.926"}}, {"species": "NHiPr", "name": "isopropylaminyl radical", "formula": "C3H8N", "smiles": "CC(C)[NH]", "spin": "doublet", "⟨S²⟩_in_ωB97M-V": 0.754}], "run_times": ["search over shapes, conformers and spins, with the learned potential OrbMol-v2, 3 runs (12 to 40 atoms): 19 to 583 s each on 4 vCPUs (AMD EPYC).", "PBE0-D3(BJ) relaxations and vibrations, in the DFT code, 2 runs (28 to 40 atoms): 262 to 1,012 s each on 16 vCPUs (AMD EPYC).", "single points in four functionals, with PBE0's charges and bond orders, in the DFT code, 2 runs (28 to 40 atoms): 202 to 545 s each on 16 vCPUs (AMD EPYC, Intel Xeon).", "PBE0-D3(BJ) relaxations and vibrations, in the DFT code (12 atoms): 43 s on 4 vCPUs (AMD EPYC).", "single points in four functionals, with PBE0's charges and bond orders, in the DFT code (12 atoms): 61 s on 4 vCPUs (AMD EPYC).", "PBE0 single points without and with spin–orbit coupling, in the DFT code (40 atoms): 42 s on 16 vCPUs (Intel Xeon).", "CCSD(T) in a triple-zeta basis, and MP2 in a quadruple-zeta one, in the DFT code, 2 runs (28 to 40 atoms): 110 to 113 s each on one H200.", "PBE0 single points without and with spin–orbit coupling, in the DFT code (28 atoms): 133 s on 8 vCPUs (AMD EPYC).", "PBE0 single points without and with spin–orbit coupling, in the DFT code (12 atoms): 42 s on 4 vCPUs (AMD EPYC).", "CCSD(T) in a triple-zeta basis, and MP2 in a quadruple-zeta one, in the DFT code (12 atoms): 126 s on 8 vCPUs (AMD EPYC).", "PBE0-D3(BJ) single points of the two unrelaxed fragments, in the DFT code (28 atoms): 28 s on 16 vCPUs (AMD EPYC)."]}